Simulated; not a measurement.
{"formula": "Ca2AlRhO5", "space_group": "Cmc2_1", "property": "piezoelectric response", "method": {"name": "r²SCAN, from the Berry phases and stresses of strained cells, the Born charges and the vibrations at Γ, at 0 K", "program": "dft", "known_error": "In our tests of r²SCAN on three crystals like wurtzite, d₃₃ was 2 to 20% from the measured one, and a soft crystal's coefficients, or those whose electrons' and atoms' parts largely cancel, can be much further off."}, "notes": ["The coefficients are the independent ones of one domain, in Voigt's notation, with x along a and y in the plane of a and b. e is for a held strain, and d for a free crystal. Both change sign in the inverted crystal.", "The remaining notes are on the crystal's structure and ground state.", "In our tests on compounds of Rh, Ir, Pd, Pt or Au with oxygen or a halogen, the gap in r²SCAN was typically 30 to 50% narrower than HSE06's, which may itself be too wide."], "structure": {"cell": {"a": 3.201, "b": 12.64, "c": 10.121}, "sites": [["Ca", "4a", 0, 0.0968, 0], ["Ca", "4a", 0, 0.1476, 0.3717], ["Al", "4a", 0, 0.47, 0.2252], ["Rh", "4a", 0, 0.2164, 0.6502], ["O", "4a", 0, 0.0559, 0.6457], ["O", "4a", 0, 0.2743, 0.0187], ["O", "4a", 0, 0.3163, 0.2735], ["O", "4a", 0, 0.3845, 0.6722], ["O", "4a", 0, 0.4938, 0.8929]], "relaxed_in": "r²SCAN", "starting_structure": "a calculated one from the Alexandria database"}, "values": {"largest_longitudinal_e_C_per_m2": 1.71, "largest_longitudinal_d_pC_per_N": 17.8, "largest_shear_d_pC_per_N": 17.4, "size_of_hydrostatic_d_pC_per_N": 12.3, "largest_longitudinal_g_mV_m_per_N": 126, "largest_thickness_coupling_k2_percent": 17.5, "largest_shear_thickness_coupling_k2_percent": 13.7, "largest_clamped_film_e31f_C_per_m2": 1.45, "largest_harvesting_figure_GPa": 15.8, "e_C_per_m2": {"e15": 0.62, "e24": 0.09, "e31": 0.47, "e32": -0.12, "e33": 1.71}, "d_pC_per_N": {"d15": 12.1, "d24": 1.4, "d31": -0.3, "d32": -5.2, "d33": 17.8}, "elastic_constants_GPa": {"C11": 291, "C12": 89.5, "C13": 57.4, "C22": 354, "C23": 98.0, "C33": 126, "C44": 62.6, "C55": 51.5, "C66": 70.2}}, "ground_state": {"method": "r²SCAN", "program": "dft", "energy_above_hull_meV_per_atom": 33, "magnetic_order": "none"}, "notes_on_the_results": {"notes": ["The longitudinal e is largest in size along c, at +1.71 C/m². Of that, −0.06 comes from the electrons with the atoms held, and +1.77 from the atoms' shifts.", "A plate's most nearly longitudinal thickness vibration has a coupling k² of up to 17.5%, with the plate's normal along c. Along it, the static permittivity with the cell held is 12.4, and the stiffness against stretching is 126 GPa. A shear thickness vibration's k² is up to 13.7%, with the normal along (x, y, z) = (0.00, 0.51, 0.86). Its motion is along (x, y, z) = (0.00, −0.67, 0.74), with an e of 0.97 C/m² in size and a stiffness at zero field of 52.3 GPa. The static permittivity along that normal is 12.7.", "In a film that its substrate holds in the plane, the transverse coefficient e₃₁,f, which is the charge on its faces for a stretch in the plane, is up to 1.45 C/m² in size, with the film's normal along c. With that normal, e₃₁,f is −1.45 C/m² for a stretch along (x, y, z) = (0.00, 1.00, 0.00), against −0.31 for one across that. Of the −1.45, +0.10 comes from the electrons with the atoms held, and −1.55 from the atoms' shifts. The harvesting figure e₃₁,f²/ε is up to 15.8 GPa, with the normal along c, where the film's relative permittivity is 15.1.", "In size, the largest longitudinal d is 17.8 pC/N, along c. The largest voltage coefficient g of a plate with electrodes on its faces, which is d over the free crystal's permittivity, both along its normal, is 126 mV m/N, along c. The largest shear coefficient of any cut is 17.4 pC/N in size, with the field along (x, y, z) = (0.00, 0.59, 0.81), and the shear in a plane that contains the field. The hydrostatic coefficient, which is the polarisation that an equal pressure on all sides gives, is 12.3 pC/N in size. For a field along the polar axis, in whichever sense gives the larger result, the least of the three principal strain coefficients is −5.2 pC/N."]}, "run_times": {"this_property": ["r²SCAN DFPT Γ-point phonons, permittivity and Born charges with their ground state (18 atoms, 96 k-points, further k-points of its own for the field's response): 38 s on 16 vCPUs (AMD EPYC).", "r²SCAN single point with Berry-phase polarisation (18 atoms, 192 k-points): 15 s on 4 vCPUs (AMD EPYC).", "r²SCAN single point with Berry-phase polarisation, 6 runs (18 atoms, 192 k-points): 8 to 21 s each on 16 vCPUs, summing to 70 s.", "Together these used 30 vCPU-minutes."]}}